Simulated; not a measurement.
{"formula": "Ba3Tb2P4S16", "space_group": "Pbcn", "property": "the gap in a hybrid whose share of exact exchange follows the crystal's screening", "method": {"name": "a dielectric-dependent hybrid, starting from the crystal as relaxed in r²SCAN", "program": "dft", "run_in": "DD-r²SCANH", "in_general": "DD-r²SCANH is r²SCAN with a share 1/ε∞ of exact exchange at every range. Elements beyond Ni bring spin–orbit coupling, except beside some lanthanides. Zero-point motion, narrowing wide gaps by up to 1 eV, is omitted. Allowing for both, over 39 solids (Riemelmoser et al., 2026, Nat. Commun. 17, 8323) its mean error was 0.1 eV for gaps under 4.5 eV and 0.4 above. HSE06 rivals it only below 2 eV. The DFT code gives the permittivity and the levels, and our own scripts find the band edges among them.", "caveats": ["This hybrid has no fitted number, but its authors chose r²SCAN as its base by agreement with measured band gaps, and this crystal may have been among those compared.", "Our PAW files hold the 4f electrons of Tb in the core, as those of a trivalent ion, so its 4f moments and levels are left out unless a method treats that shell by name."]}, "notes": ["The DFT code calculated the crystal as relaxed in r²SCAN, with no atom moved, in the dielectric-dependent hybrid DD-r²SCANH, which here is r²SCAN with 21.1% exact exchange at every range.", "The 4f electrons of Tb are held in the core, so this is the gap between the other bands, and any 4f level inside it is missed. The hybrid's stated error wasn't measured on such crystals.", "The DFT code can't include spin–orbit coupling with that core."], "values": {"band_gap_by_DD-r²SCANH_in_eV": 4.07, "excess_of_the_least_direct_gap_over_the_band_gap_by_DD-r²SCANH_in_eV": 0.01, "electronic_permittivity_by_r²SCAN": 4.73}, "structure": {"cell": {"a": 19.291, "b": 10.359, "c": 12.725}, "sites": [["Ba", "4c", 0, 0.1171, 0.25], ["Ba", "8d", 0.2272, 0.2107, 0.6082], ["Tb", "8d", 0.0735, 0.372, 0.8875], ["P", "8d", 0.1028, 0.4956, 0.1399], ["P", "8d", 0.131, 0.0625, 0.9515], ["S", "8d", 0.017, 0.388, 0.0996], ["S", "8d", 0.0322, 0.1192, 0.9147], ["S", "8d", 0.0688, 0.3204, 0.6691], ["S", "8d", 0.1467, 0.0695, 0.1119], ["S", "8d", 0.1498, 0.1151, 0.3943], ["S", "8d", 0.152, 0.4342, 0.2691], ["S", "8d", 0.1677, 0.4945, 0.5147], ["S", "8d", 0.1918, 0.2076, 0.8865]], "relaxed_in": "r²SCAN", "starting_structure": "a measured one from the Crystallography Open Database"}, "notes_on_the_results": {"notes": ["That share is the inverse of the electronic permittivity, which by perturbation theory in r²SCAN is 4.73, the mean of the principal values 4.59, 4.74 and 4.86.", "Band gap in DD-r²SCANH, without spin–orbit coupling: 4.07 eV, indirect, from Γ to a point near k = (0.06, 0.19, 0.21). At their nearest, the two edges' k-points lie 0.16 Å⁻¹ apart. The least direct gap is 4.08 eV, at a point near k = (0, 0, 0.17). Here k is in the reciprocal axes of the conventional cell."]}, "run_times": {"this_calculation": ["r²SCAN DFPT permittivity and Born charges with their ground state (100 atoms, 8 k-points, 48-point k-mesh for the field's response in a reduced basis): 54 min on 32 vCPUs (Intel Xeon).", "r²SCAN-based global hybrid single point with band energies (100 atoms, 2 k-points, bands at 2 k-points): 2.3 h on 32 vCPUs (Intel Xeon).", "Together these used 102 vCPU-hours."]}}